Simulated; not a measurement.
{"formula": "AgHgCl4", "space_group": "P2_1/c", "property": "refractive index and optical absorption", "method": {"name": "r²SCAN+rVV10 by independent particles, moved to HSE06's gap, without excitons, local fields, phonons or spin–orbit coupling", "program": "dft", "known_error": "We have no test on magnets, and in our tests on 54 other crystals with direct gaps over 1.2 eV, it missed the refractive index measured below the gap by 3% on average."}, "notes": ["The onsets share the error of HSE06's gap. We have no test on such magnets, and in our tests on 44 magnetic insulators of 3d metals HSE06 missed the measured gap by 0.7 eV on average.", "Coordinates of k are in the reciprocal axes of the conventional cell.", "The remaining notes are on the crystal's structure and ground state.", "Without a U, the gap in r²SCAN+rVV10 of a compound with moments on an open d shell can be several times too narrow.", "r²SCAN+rVV10 can choose the wrong magnetic order, or give one to a crystal that really has none."], "caution": "Some of these results are doubtful; see the notes after them.", "structure": {"cell": {"a": 7.209, "b": 3.711, "c": 12.933, "beta": 118.3}, "sites": [["Ag", "2a", 0, 0, 0], ["Hg", "2d", 0.5, 0, 0.5], ["Cl", "4e", 0.015, 0.0018, 0.3751], ["Cl", "4e", 0.4693, 0.5993, 0.6329]], "relaxed_in": "r²SCAN+rVV10", "starting_structure": "a calculated one from the Alexandria database"}, "values": {"refractive_index_at_long_wavelengths": 2.28, "electronic_permittivity": 5.22, "refractive_index_at_589_nm": 1.84, "refractive_index_at_589_nm_by_polarisation": {"at 12° from c": 1.4, "at 16° from a": 1.8, "along b": 2.24}, "birefringence_at_long_wavelengths": 0.697, "birefringence_at_589_nm": 0.837, "abbe_number": null, "onset_of_direct_absorption_at_1_per_μm_eV": 1.52, "onset_above_band_gap_eV": 0.21, "onset_of_direct_absorption_at_10_per_μm_eV": 1.56, "direct_absorption_at_589_nm_per_μm": 2.2, "efficiency_of_an_ideal_solar_cell_0.5_μm_thick_by_direct_absorption_percent": 25.5}, "ground_state": {"method": "r²SCAN+rVV10", "program": "dft", "energy_above_hull_meV_per_atom": 25, "magnetic_order": "antiferromagnetic"}, "notes_on_the_results": {"notes": ["Every transition is moved up by 0.80 eV, which makes the least direct gap 1.49 eV, as in HSE06. The band gap in HSE06 is 1.30 eV, and without phonons nothing is absorbed between the two.", "The transition across r²SCAN+rVV10's least direct gap, at a point near k = (0.01, 0.32, −0.09), is forbidden or nearly so: its Kane energy 2|p|²/m is under 0.01 eV. No transition at that point up to 3.0 eV higher has a mean Kane energy of 1 eV. But absorption is strong just above that gap, so the transition across the least direct gap doesn't describe the edge.", "Some polarisation reaches 1 per μm at 1.50 eV, and at 1.69 eV all of them do, a spread of 0.19 eV. The first polarisation lies at 4° from c and the last perpendicular to the bc plane, 86° apart.", "Up to 8 eV, the mean ε₂, smoothed by 0.1 eV, has peaks of 7.7 at 1.6 eV and 4.6 at 2.9 eV.", "Light of 589 nm lies above the direct gap, so the index there is the real part of a complex one, which we haven't tested and which can change fast with the wavelength. The mean index rises by 0.8468 from 656 to 486 nm, for an Abbe number of 1.0, which doesn't count, since the crystal absorbs at or near those wavelengths.", "Sunlight (AM1.5G) offers 35.8 mA/cm² above the band gap of 1.30 eV, of which a film 500 nm thick on a mirror, with no reflection at its front, absorbs 27.8 by direct transitions. With only the radiative loss of a perfect absorber with that gap, a film's efficiency would be 25.5%. That is as uncertain as the absorption near the edge.", "The shift exceeds the gap that it corrects, so the strength of the absorption near the edge is uncertain. Where that absorption is strong, the index is uncertain too, even at long wavelengths. In a magnet one shift for all transitions is crude, and those within an ion's own shell, which colour many such crystals, are missing. Local fields would lower the index and the absorption most for light polarised perpendicular to its layers. In our tests on four layered semiconductors, that index less the one within the layers was 0.2 to 0.6 too high, so a large birefringence may be half the real one, and a small one many times too small or of the wrong sign. If p, d or f levels of Hg form a band edge, spin–orbit coupling mixes them, which can brighten a weak or forbidden transition, though not one that parity forbids, and can shrink the spread between polarisations.", "The remaining notes are on the crystal's structure and ground state.", "A non-collinear magnetic order, of which none was calculated, is likely to be lower."]}, "run_times": {"this_property": ["HSE06 single point with band energies (12 atoms, 30 k-points, bands at 13 k-points, spin-polarised): 68 s on 16 vCPUs (Intel Xeon).", "r²SCAN+rVV10 single point with independent-particle optics (12 atoms, 140 k-points, 70-point k-mesh for the optics, 123 bands, k·p interpolation between the k-points, spin-polarised): 50 s on 16 vCPUs (Intel Xeon).", "r²SCAN+rVV10 single point with independent-particle optics (12 atoms, 140 k-points, 1 k-point for the optics, 19 empty bands, spin-polarised): 91 s on 16 vCPUs (Intel Xeon).", "Together these used 56 vCPU-minutes."]}}